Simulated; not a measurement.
{"formula": "CuFeTeO6", "space_group": "P4_2nm", "property": "infrared spectrum", "method": {"name": "r²SCAN+U (U = 2.5 eV on Fe), from the harmonic vibrations at Γ and the Born charges, with those charges from Berry phases, and with the electronic permittivity in HSE06", "program": "dft", "known_error": "In our tests of r²SCAN on 200 measured infrared and Raman lines of 41 crystals, half of the frequencies were within 1.6% and nine in ten within 7%, soft ones worst, but no intensity was compared with a measurement; none of those tests was on a magnet."}, "notes": ["In our tests HSE06's electronic permittivity was 5% below the measured one in MnO, and 7 to 25% below PBEsol+U's in four oxides.", "By symmetry, the optical modes are 3B1 + 9B2, seen in Raman spectra alone; 8A1 + 14E, seen in both Raman and infrared spectra; and 3A2, seen in neither.", "Only a few kinds of bond are examined in naming a mode's motion, so it may also stretch others.", "The lines are at their harmonic, transverse frequencies. Stability away from Γ wasn't calculated. Intensities are areas, averaged over directions and for a mole of the formula as it's written. A relative one has the largest as 100, and is null where symmetry forbids the line. Brackets give the direction of the field that is absorbed. Only the main shares of the kinetic energy are given.", "The values leave out spin–orbit coupling.", "The remaining notes are on the crystal's structure and ground state.", "r²SCAN binds monovalent Cu in oxides too weakly against divalent Cu and the metal, by about 0.1 eV for each Cu atom in our test against measurement. So it makes Cu₂O unstable against CuO and Cu, though the real one is stable.", "r²SCAN+U can choose the wrong magnetic order, or give one to a crystal that really has none."], "caution": "Some of these results are doubtful; see the notes after them.", "structure": {"cell": {"a": 4.572, "c": 9.062}, "sites": [["Cu", "2a", 0, 0, 0], ["Fe", "2a", 0, 0, 0.3312], ["Te", "2a", 0, 0, 0.666], ["O", "4c", 0.1938, 0.1938, 0.5034], ["O", "4c", 0.1919, 0.1919, 0.8294], ["O", "4c", 0.2005, 0.2005, 0.1662]], "relaxed_in": "r²SCAN+U (U = 2.5 eV on Fe)", "starting_structure": "a calculated one from the Alexandria database"}, "values": {"infrared_active_lines": 22, "strongest_line_cm-1": 452, "its_intensity_km_per_mol": 2649, "total_intensity_km_per_mol": 9302, "highest_polar_longitudinal_frequency_cm-1": 736, "lines": [{"frequency_cm-1": 119, "symmetry": "E (⊥ c)", "relative_intensity": 0, "raman_active": true, "kinetic_energy": "Te 60%, Fe 25%"}, {"frequency_cm-1": 123, "symmetry": "B1", "relative_intensity": null, "raman_active": true, "kinetic_energy": "O 100%"}, {"frequency_cm-1": 161, "symmetry": "E (⊥ c)", "relative_intensity": 0, "raman_active": true, "kinetic_energy": "Cu 53%, Fe 32%"}, {"frequency_cm-1": 181, "symmetry": "B2", "relative_intensity": null, "raman_active": true, "kinetic_energy": "Te 51%, Fe 20%, Cu 20%"}, {"frequency_cm-1": 202, "symmetry": "A2", "relative_intensity": null, "raman_active": false, "kinetic_energy": "O 100%"}, {"frequency_cm-1": 229, "symmetry": "E (⊥ c)", "relative_intensity": 9, "raman_active": true, "kinetic_energy": "Fe 58%, O 29%"}, {"frequency_cm-1": 244, "symmetry": "E (⊥ c)", "relative_intensity": 0, "raman_active": true, "kinetic_energy": "Cu 58%, O 20%, Te 17%"}, {"frequency_cm-1": 255, "symmetry": "A2", "relative_intensity": null, "raman_active": false, "kinetic_energy": "O 100%"}, {"frequency_cm-1": 257, "symmetry": "B2", "relative_intensity": null, "raman_active": true, "kinetic_energy": "Cu 36%, Te 29%, O 22%"}, {"frequency_cm-1": 274, "symmetry": "E (⊥ c)", "relative_intensity": 24, "raman_active": true, "kinetic_energy": "O 59%, Fe 22%, Cu 16%"}, {"frequency_cm-1": 285, "symmetry": "E (⊥ c)", "relative_intensity": 6, "raman_active": true, "kinetic_energy": "O 71%"}, {"frequency_cm-1": 289, "symmetry": "E (⊥ c)", "relative_intensity": 10, "raman_active": true, "kinetic_energy": "O 68%"}, {"frequency_cm-1": 294, "symmetry": "B2", "relative_intensity": null, "raman_active": true, "kinetic_energy": "Fe 52%, Cu 32%, O 15%"}, {"frequency_cm-1": 309, "symmetry": "A1 (∥ c)", "relative_intensity": 2, "raman_active": true, "kinetic_energy": "Cu 70%, Fe 18%"}, {"frequency_cm-1": 319, "symmetry": "A1 (∥ c)", "relative_intensity": 5, "raman_active": true, "kinetic_energy": "Fe 61%, Te 32%"}, {"frequency_cm-1": 323, "symmetry": "E (⊥ c)", "relative_intensity": 30, "raman_active": true, "kinetic_energy": "O 36%, Te 31%, Fe 17%"}, {"frequency_cm-1": 323, "symmetry": "B1", "relative_intensity": null, "raman_active": true, "kinetic_energy": "O 100%"}, {"frequency_cm-1": 374, "symmetry": "B1", "relative_intensity": null, "raman_active": true, "kinetic_energy": "O 100%"}, {"frequency_cm-1": 394, "symmetry": "A2", "relative_intensity": null, "raman_active": false, "kinetic_energy": "O 100%"}, {"frequency_cm-1": 445, "symmetry": "E (⊥ c)", "relative_intensity": 0, "raman_active": true, "kinetic_energy": "O 94%", "motion": "stretches Fe–O"}, {"frequency_cm-1": 452, "symmetry": "A1 (∥ c)", "relative_intensity": 100, "raman_active": true, "kinetic_energy": "O 73%"}, {"frequency_cm-1": 485, "symmetry": "E (⊥ c)", "relative_intensity": 0, "raman_active": true, "kinetic_energy": "O 95%", "motion": "stretches Fe–O"}, {"frequency_cm-1": 495, "symmetry": "E (⊥ c)", "relative_intensity": 27, "raman_active": true, "kinetic_energy": "O 93%", "motion": "stretches Fe–O"}, {"frequency_cm-1": 517, "symmetry": "B2", "relative_intensity": null, "raman_active": true, "kinetic_energy": "O 93%", "motion": "stretches Fe–O"}, {"frequency_cm-1": 536, "symmetry": "A1 (∥ c)", "relative_intensity": 2, "raman_active": true, "kinetic_energy": "O 98%"}, {"frequency_cm-1": 550, "symmetry": "A1 (∥ c)", "relative_intensity": 0, "raman_active": true, "kinetic_energy": "O 100%", "motion": "stretches Fe–O"}, {"frequency_cm-1": 550, "symmetry": "B2", "relative_intensity": null, "raman_active": true, "kinetic_energy": "O 85%"}, {"frequency_cm-1": 559, "symmetry": "E (⊥ c)", "relative_intensity": 50, "raman_active": true, "kinetic_energy": "O 96%", "motion": "stretches Te–O"}, {"frequency_cm-1": 580, "symmetry": "B2", "relative_intensity": null, "raman_active": true, "kinetic_energy": "O 89%"}, {"frequency_cm-1": 587, "symmetry": "E (⊥ c)", "relative_intensity": 0, "raman_active": true, "kinetic_energy": "O 94%", "motion": "stretches Te–O"}, {"frequency_cm-1": 613, "symmetry": "E (⊥ c)", "relative_intensity": 81, "raman_active": true, "kinetic_energy": "O 93%", "motion": "stretches Te–O"}, {"frequency_cm-1": 633, "symmetry": "A1 (∥ c)", "relative_intensity": 0, "raman_active": true, "kinetic_energy": "O 100%", "motion": "stretches Te–O"}, {"frequency_cm-1": 641, "symmetry": "B2", "relative_intensity": null, "raman_active": true, "kinetic_energy": "O 97%", "motion": "stretches Fe–O and Te–O"}, {"frequency_cm-1": 702, "symmetry": "A1 (∥ c)", "relative_intensity": 4, "raman_active": true, "kinetic_energy": "O 96%", "motion": "stretches Te–O"}, {"frequency_cm-1": 704, "symmetry": "B2", "relative_intensity": null, "raman_active": true, "kinetic_energy": "O 91%", "motion": "stretches Te–O"}, {"frequency_cm-1": 727, "symmetry": "A1 (∥ c)", "relative_intensity": 0, "raman_active": true, "kinetic_energy": "O 99%", "motion": "stretches Te–O and Fe–O"}, {"frequency_cm-1": 739, "symmetry": "B2", "relative_intensity": null, "raman_active": true, "kinetic_energy": "O 98%", "motion": "stretches Te–O and Fe–O"}]}, "ground_state": {"method": "r²SCAN+U", "program": "dft", "energy_above_hull_meV_per_atom": 2, "magnetic_order": "ferrimagnetic"}, "notes_on_the_results": {"notes": ["The second strongest line, at 613 cm⁻¹, is 81% as strong as the strongest, so a small error could make them change places.", "The Born charges, as means over directions and each element's atoms, are 2.83 for Cu, 4.48 for Fe, 6.38 for Te and −2.28 for O. A line's dipole needn't follow from the mean Born charges, since their principal values run from 1.82 to 3.95 for Cu and from −4.14 to −1.10 for O.", "The remaining notes are on the crystal's structure and ground state.", "The crystal has moments on Cu, which has no U, and in our tests on such compounds the gap in r²SCAN+U was typically a third of HSE06's."]}, "run_times": {"this_property": ["r²SCAN+U finite-difference Γ-point phonons with their ground state (18 atoms, 192 k-points, spin-polarised): 5.4 min on 16 vCPUs (AMD EPYC).", "r²SCAN+U single point with Berry-phase polarisation, 22 runs (18 atoms, 256 k-points, spin-polarised): 16 to 58 s each on 16 vCPUs, summing to 14 min.", "HSE06 single point (18 atoms, 75 k-points, spin-polarised): 60 s on 16 vCPUs (AMD EPYC).", "HSE06 DFPT permittivity and Born charges with their ground state (18 atoms, 75 k-points, further k-points of its own for the field's response, spin-polarised): 4.9 min on 32 vCPUs (AMD EPYC).", "Together these used 8.0 vCPU-hours."]}}